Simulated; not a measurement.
{"formula": "Ti6P2N", "space_group": "C2/m", "property": "electric field gradients and quadrupole couplings", "method": {"name": "r²SCAN", "program": "dft", "known_error": "In our tests on 74 crystals, 83 quadrupole couplings of various elements lay typically 10% from the measured ones, and within 25% four times in five, though small ones can be far off."}, "notes": ["The gradients are for atoms at rest. Vzz is the tensor's principal value of largest size. A coupling is the size of eQVzz/h, for the isotope's tabulated quadrupole moment Q (Stone, IAEA, INDC(NDS)-0833, 2021). A site's number counts its element's sites in the structure's order."], "caution": "Some of these results are doubtful; see the notes after them.", "structure": {"cell": {"a": 9.879, "b": 3.254, "c": 7.742, "beta": 90.41}, "sites": [["Ti", "4i", 0.0564, 0, 0.744], ["Ti", "4i", 0.3604, 0, 0.5518], ["Ti", "4i", 0.3662, 0, 0.9535], ["P", "4i", 0.248, 0, 0.2513], ["N", "2a", 0, 0, 0]], "relaxed_in": "r²SCAN", "starting_structure": "a calculated one, made by putting other elements into a structure from the Materials Project or the Crystallography Open Database and relaxing it with the learned potential PET-OMat"}, "values": {"sites": {"Ti1": {"Vzz_1e21_V_per_m2": 5.42, "asymmetry": 0.25, "isotope": "49Ti", "quadrupole_coupling_size_MHz": 32.4, "highest_NQR_line_MHz": 6.89}, "Ti2": {"Vzz_1e21_V_per_m2": 1.11, "asymmetry": 0.4, "isotope": "49Ti", "quadrupole_coupling_size_MHz": 6.62, "highest_NQR_line_MHz": 1.4}, "Ti3": {"Vzz_1e21_V_per_m2": -1.1, "asymmetry": 0.8, "isotope": "49Ti", "quadrupole_coupling_size_MHz": 6.58, "highest_NQR_line_MHz": 1.31}, "P": {"Vzz_1e21_V_per_m2": 1.89, "asymmetry": 0.44}, "N": {"Vzz_1e21_V_per_m2": 1.21, "asymmetry": 0.66, "Vzz_axis": "along b", "isotope": "14N", "quadrupole_coupling_size_MHz": 0.599, "highest_NQR_line_MHz": 0.547}}}, "ground_state": {"method": "r²SCAN", "program": "dft", "energy_above_hull_meV_per_atom": 23, "magnetic_order": "none"}, "notes_on_the_results": {"notes": ["By Löwdin's projections, N's p orbital along the axis of Vzz holds 1.40 electrons, and the two across it 1.43 each on average. These counts move charge from anions to cations, so they compare only between sites with like neighbours, and to about 0.03 electron. In our tests an imbalance of under 0.2 electron followed the gradient poorly.", "At Ti1, Ti2, Ti3 and P, a coarser mesh of k-points may change the gradient by up to a quarter, or by 0.04 × 10²¹ V/m² where it is small."]}, "run_times": {"this_property": ["r²SCAN single point with electric field gradients, 2 runs (9 atoms): 19 s (1,500 k-points) and 34 s (3,402 k-points) on 16 vCPUs (AMD EPYC).", "r²SCAN single point (9 atoms, 750 k-points): 15 s on 16 vCPUs (AMD EPYC).", "Together these used 18 vCPU-minutes."]}}